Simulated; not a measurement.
{"formula": "Li2CuSb", "space_group": "F-43m", "property": "band gap", "method": {"name": "HSE06, without phonons or spin–orbit coupling, but for the values that name the coupling", "program": "dft", "known_error": "In our tests on 80 compounds of Cu or Ag, HSE06 missed the measured gap by 0.35 eV on average, and was usually too narrow."}, "notes": ["The change that spin–orbit coupling makes to the gap is from HSE06 made self-consistent with it.", "The remaining notes are on the crystal's structure and ground state.", "A real form can lie above another if it is made at high pressure or temperature. DFT can also misrank two forms, as r²SCAN puts rutile above anatase, and hcp Co above bcc."], "caution": "The crystal's structure or ground state is in some doubt; see the notes after the results.", "values": {"band_gap_eV": 0.94, "gap_type": "indirect", "valence_top_at": "Γ", "conduction_bottom_at": "X", "least_direct_gap_eV": 1.86, "least_direct_gap_at": "Γ", "band_gap_with_spin_orbit_eV": 0.75, "least_direct_gap_with_spin_orbit_eV": 1.66}, "structure": {"cell": {"a": 6.297}, "sites": [["Li", "4a", 0, 0, 0], ["Li", "4c", 0.25, 0.25, 0.25], ["Cu", "4b", 0.5, 0.5, 0.5], ["Sb", "4d", 0.75, 0.75, 0.75]], "relaxed_in": "r²SCAN", "starting_structure": "a calculated one from the Materials Project"}, "ground_state": {"method": "r²SCAN", "program": "dft", "energy_above_hull_meV_per_atom": 33, "band_gap_eV": 0.76, "band_gap_with_spin_orbit_eV": 0.59, "magnetic_order": "none"}, "notes_on_the_results": {"notes": ["The remaining notes are on the crystal's structure and ground state.", "Another structure of this formula, one built by analogy with a form of Li₂CuAs, in space group P6_3/mmc, lies 7 meV per atom below the crystal."]}, "run_times": {"this_property": ["HSE06 single point with band energies (4 atoms, 6×6×6 k-mesh, bands at 1 k-point): 7 s on 16 vCPUs (AMD EPYC).", "HSE06 single point (4 atoms, 4×4×4 k-mesh): 3 s on 16 vCPUs (AMD EPYC).", "HSE06+SOC single point (4 atoms, 4×4×4 k-mesh): 10 s on 16 vCPUs (AMD EPYC).", "Together these used 5.3 vCPU-minutes."]}}